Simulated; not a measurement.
{"formula": "Y3N2", "space_group": "R-3m", "property": "relaxed structure and formation energy", "method": {"name": "r²SCAN+rVV10", "program": "dft", "known_error": "On layered crystals in our tests, it missed measured formation enthalpies by 0.08 eV per atom and volumes by 1.9% on average. Its competing phases and elements may have used any of our builds. Put on one zero, their energies agreed within 0.13 meV per atom in nine of ten, but about one magnetic run in fifty ended in another state."}, "notes": ["A learned potential took the relaxation's first steps, and DFT finished it. No distortion of lower symmetry was looked for, except any that an order of spins or orbitals brings, so the crystal may be unstable against one.", "The hull is built from a list of measured and predicted phases of these elements, in the same method. Most of those were relaxed by a learned potential and then loosely by DFT, which in a few left the potential's cell as it was.", "In our tests the cohesive energies of 22 transition metals missed by 0.4 eV per atom on average, and a compound carries its elements' errors in proportion.", "The states at the Fermi level are averaged over about 0.1 eV.", "A label such as Y1 counts that element's sites, in the structure's order.", "Our list of phases has no other structure of this formula, so none was compared.", "r²SCAN+rVV10 can give a metal moments that are too large, or that the real one lacks, and can choose the wrong order."], "caution": "Some of these results are doubtful; see the notes after them.", "structure": {"cell": {"a": 3.484, "c": 26.173}, "sites": [["Y", "3a", 0, 0, 0], ["Y", "6c", 0, 0, 0.2294], ["N", "6c", 0, 0, 0.3887]], "relaxed_in": "r²SCAN+rVV10", "before_relaxation": {"source": "a calculated one from the Alexandria database", "space_group": "R-3m", "cell": {"a": 3.502, "c": 26.449}, "sites": [["Y", "3a", 0, 0, 0], ["Y", "6c", 0, 0, 0.2302], ["N", "6c", 0, 0, 0.3891]]}}, "values": {"formation_energy_eV_per_atom": -1.596, "energy_above_hull_meV_per_atom": 32, "cohesive_energy_eV_per_atom": 6.12, "band_gap_eV": 0.0, "states_at_fermi_level_per_eV_per_atom": 0.39, "unenhanced_sommerfeld_coefficient_mJ_per_K2_per_mol_of_atoms": 0.92, "density_g_per_cm3": 5.34, "volume_Å3_per_atom": 18.34, "magnetic_order": "ferrimagnetic", "kind_of_order_is_decided_in_this_method": false, "net_moment_μB_per_formula_unit": 0.17, "dimensions_of_bonding": 2, "is_polar": false, "nearest_neighbours_Å": {"Y–N": 2.38}, "neighbours": {"Y1": "6 N at 2.48 Å and 12 Y (6 at 3.38 and 6 at 3.48 Å) [YN₆ octahedron]", "Y2": "3 N at 2.38 Å and 9 Y (3 at 3.38 and 6 at 3.48 Å)", "N": "6 Y (3 at 2.38 and 3 at 2.48 Å)"}, "lowest_mixture_of_other_formulas": [{"formula": "YN", "space_group": "Fm-3m", "share_of_atoms": 0.8, "formation_energy_eV_per_atom": -2.035, "structure_is_from": "the Materials Project"}, {"formula": "Y", "share_of_atoms": 0.2}], "energy_above_that_mixture_meV_per_atom": 32}, "notes_on_the_results": {"notes": ["Through its 6 N, Y1 shares edges with 12 Y, and corners with 6 Y (Y–N–Y 177°). Through its 3 N, Y2 shares edges with 3 Y, and corners with 9 Y (Y–N–Y 94 to 177°).", "The strongest bonds, judged by their lengths, form layers, and the shortest contact between those is Y–Y at 3.85 Å.", "The formation energy is relative to hcp Y (ferromagnetic in r²SCAN+rVV10, unlike the real metal; the moments lower that metal by about 40 meV per Y atom) and N₂ molecules.", "The relaxed crystal is itself among the listed phases, one from Alexandria.", "The magnetic order is undecided, since the lowest states are too close to rank with confidence."]}, "run_times": {"relaxation_and_ground_state": ["The learned potential PET-MAD, first guess at the structure, which DFT may not use (5 atoms): 11 s on 4 vCPUs (AMD EPYC).", "r²SCAN+rVV10 single point, 12 runs: from 5 s (5 atoms, 432 k-points, light settings) to 52 s (5 atoms, 1,058 k-points, spin-polarised) on 4 vCPUs (AMD EPYC), summing to 2.7 min.", "r²SCAN+rVV10 single point, 3 runs (10 atoms, spin-polarised): from 7 s (529 k-points) to 13 s (200 k-points, light settings) on 16 vCPUs (AMD EPYC), summing to 30 s.", "r²SCAN+rVV10 relaxation, 3 runs (spin-polarised): from 10 s (5 atoms, 512 k-points, 5 steps) to 10 s (10 atoms, 256 k-points, 6 steps) on 16 vCPUs (AMD EPYC), summing to 30 s.", "r²SCAN+rVV10 relaxation (5 atoms, 512 k-points, 5 steps): 11 s on 4 vCPUs (AMD EPYC).", "r²SCAN+rVV10 single point with band energies (5 atoms, 1,058 k-points, bands at 267 k-points, spin-polarised): 16 s on 16 vCPUs (AMD EPYC).", "Together these used 33 vCPU-minutes."]}}